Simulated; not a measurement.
{"formula": "ScCrN2", "space_group": "R-3m", "property": "electric field gradients and quadrupole couplings", "method": {"name": "r²SCAN", "program": "dft", "known_error": "In our tests on 74 crystals, none a known magnet or with a U, 83 quadrupole couplings lay typically 10% from the measured ones, but small ones can be far off, and in four salts with nearly degenerate d orbitals Fe's Mössbauer splittings were mostly 1.6 to 3 times too large."}, "notes": ["The gradients are for atoms at rest. Vzz is the tensor's principal value of largest size. A coupling is the size of eQVzz/h, for the isotope's tabulated quadrupole moment Q (Stone, IAEA, INDC(NDS)-0833, 2021).", "The gradients are those of the magnetic state, whose order, uneven filling of the orbitals or slight distortion can give a site a gradient or an asymmetry that the structure's symmetry forbids. Where it makes a site's atoms differ, the largest is given. An NQR line leaves out the hyperfine field of that order, which would split it.", "The remaining notes are on the crystal's structure and ground state.", "r²SCAN can choose the wrong magnetic order, or give one to a crystal that really has none."], "caution": "Some of these results are doubtful; see the notes after them.", "structure": {"cell": {"a": 3.064, "c": 14.709}, "sites": [["Sc", "3a", 0, 0, 0], ["Cr", "3b", 0, 0, 0.5], ["N", "6c", 0, 0, 0.2449]], "relaxed_in": "r²SCAN", "starting_structure": "a calculated one from the Alexandria database"}, "values": {"sites": {"Sc": {"Vzz_1e21_V_per_m2": 0.086, "asymmetry": 0.82, "Vzz_axis": "at 70° to its shortest bond (to N)", "isotope": "45Sc", "quadrupole_coupling_size_MHz": 0.455, "highest_NQR_line_MHz": 0.09}, "Cr": {"Vzz_1e21_V_per_m2": -0.43, "asymmetry": 0.79, "isotope": "53Cr", "quadrupole_coupling_size_MHz": 1.57, "highest_NQR_line_MHz": 0.864}, "N": {"Vzz_1e21_V_per_m2": -0.38, "asymmetry": 0.13, "isotope": "14N", "quadrupole_coupling_size_MHz": 0.188, "highest_NQR_line_MHz": 0.148}}}, "ground_state": {"method": "r²SCAN", "program": "dft", "energy_above_hull_meV_per_atom": 0, "magnetic_order": "antiferromagnetic"}, "notes_on_the_results": {"notes": ["Where the asymmetry is near 1, Vzz's sign and axis say little.", "The remaining notes are on the crystal's structure and ground state.", "A non-collinear magnetic order, of which none was calculated, is likely to be lower.", "In its magnetic order, a distortion shifts atoms by up to 0.04 Å, which is averaged out in the structure that is given.", "Without a U, the gap in r²SCAN of a compound with moments on an open d shell can be several times too narrow."]}, "run_times": {"this_property": ["r²SCAN single point with electric field gradients (16 atoms, 400 k-points, spin-polarised): 28 s on 16 vCPUs (AMD EPYC)."]}}